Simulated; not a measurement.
{"formula": "Ba2GaAsN", "space_group": "P2_1/m", "property": "electric field gradients and quadrupole couplings", "method": {"name": "r²SCAN+rVV10", "program": "dft", "known_error": "In our tests on 74 crystals, 83 quadrupole couplings of various elements lay typically 10% from the measured ones, and within 25% four times in five, though small ones can be far off."}, "notes": ["The gradients are for atoms at rest. Vzz is the tensor's principal value of largest size. A coupling is the size of eQVzz/h, for the isotope's tabulated quadrupole moment Q (Stone, IAEA, INDC(NDS)-0833, 2021). A site's number counts its element's sites in the structure's order."], "caution": "Some of these results are doubtful; see the notes after them.", "values": {"sites": {"Ba1": {"Vzz_1e21_V_per_m2": 5.54, "asymmetry": 0.85, "isotope": "137Ba", "quadrupole_coupling_size_MHz": 31.6, "highest_NQR_line_MHz": 17.6}, "Ba2": {"Vzz_1e21_V_per_m2": 2.07, "asymmetry": 0.86, "isotope": "137Ba", "quadrupole_coupling_size_MHz": 11.8, "highest_NQR_line_MHz": 6.58}, "Ga": {"Vzz_1e21_V_per_m2": -9.72, "asymmetry": 0.29, "isotope": "69Ga", "quadrupole_coupling_size_MHz": 40.2, "highest_NQR_line_MHz": 20.4}, "As": {"Vzz_1e21_V_per_m2": -11.5, "asymmetry": 0.93, "Vzz_axis": "at 79° to its shortest bond (to Ga)", "isotope": "75As", "quadrupole_coupling_size_MHz": 86.3, "highest_NQR_line_MHz": 49.0}, "N": {"Vzz_1e21_V_per_m2": 3.03, "asymmetry": 0.85, "isotope": "14N", "quadrupole_coupling_size_MHz": 1.5, "highest_NQR_line_MHz": 1.44}}}, "structure": {"cell": {"a": 7.047, "b": 4.096, "c": 9.645, "beta": 111.15}, "sites": [["Ba", "2e", 0.1955, 0.25, 0.3793], ["Ba", "2e", 0.2145, 0.25, 0.9722], ["Ga", "2e", 0.5332, 0.25, 0.7344], ["As", "2e", 0.6776, 0.25, 0.2922], ["N", "2e", 0.816, 0.25, 0.8371]], "relaxed_in": "r²SCAN+rVV10", "starting_structure": "a calculated one from the Alexandria database"}, "ground_state": {"method": "r²SCAN+rVV10", "program": "dft", "energy_above_hull_meV_per_atom": 100, "magnetic_order": "none"}, "notes_on_the_results": {"notes": ["By Löwdin's projections, As's p orbital along the axis of Vzz holds 1.40 electrons, and the two across it 1.18 each on average. These counts move charge from anions to cations, so they compare only between sites with like neighbours, and to about 0.03 electron. In our tests such counts followed large changes of a gradient, but not always those of about 10%.", "At Ba1, Ba2, Ga and N, a coarser mesh of k-points may change the gradient by up to a quarter, or by 0.04 × 10²¹ V/m² where it is small.", "Where the asymmetry is near 1, Vzz's sign and axis say little."]}, "run_times": {"this_property": ["r²SCAN+rVV10 single point with electric field gradients, 2 runs (10 atoms): 26 s (770 k-points) and 31 s (1,512 k-points) on 16 vCPUs (AMD EPYC).", "r²SCAN+rVV10 single point (10 atoms, 324 k-points): 16 s on 16 vCPUs (AMD EPYC).", "Together these used 19 vCPU-minutes."]}}